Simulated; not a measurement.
{"material": "amorphous SiO₂/largely crystalline HfO₂ with an oxide layer of 75% Pb and 25% Cs", "family": "dipole layers between amorphous silica and largely crystalline hafnia", "design": {"dopant": "Cs", "codopant": "Pb", "share": 75}, "added_cations_1e14_per_cm2": {"Cs": 1.81, "Pb": 5.44}, "method": "Learned potentials made this structure. NEP89 quenched the two films, and PET-MAD relaxed them, and then, with every mass set to 25 u, melted the middle of the stack at 5000 K, held it at 3200 K for 4.5 ps, cooled it to 1400 K in 9 ps and then to 100 K, and relaxed it. r²SCAN at 500 eV (PAW, Γ point, dipole correction) then relaxed it for up to 12 steps, towards 0.12 eV/Å. Atoms tagged 0 stayed where the potentials put them, and those tagged 2 moved as one body. The undoped stacks' and crystalline oxides' values were calculated beforehand in the DFT code, with the same PAW files. A threshold shift is the vacuum step of a blank, which is the same stack with a layer of HfO₂, less this stack's.", "check_against_measurements": "This method missed its check: for six elements, differences between mean shifts were 0.32 V off, where 0.25 was allowed and predicting no change gives 0.44. That supports a large change's direction, and not its size. The other quantities are unchecked. No measured shift was compared for Cs. No measured shift was compared for Pb.", "limits": "There is no silicon channel, gate metal or fixed charge, and the layer was put at the interface by hand. The potentials have no explicit long-range electrostatics. PET-MAD's energies favour large dipoles more than r²SCAN's do, so it probably exaggerates differences between layers. The slab's free faces can set its gap. The melt's height is fixed by an assumed volume for each oxide, which the added thickness mostly repeats.", "note": "This is one small glass. Its step scatters from glass to glass by 0.6 to 1.2 V, depending on the layer, so only the mean of many is a prediction. A state's shares are as the DFT code divides it among the atoms, and another division would give other shares.", "zero_of_the_shifts": "The blank only adds HfO₂ to HfO₂, which should shift nothing, yet its vacuum step lies 0.26 ± 0.05 V from that of the stack with no layer, for an unknown cause. So the zero of these shifts is unsure by about that much, and those from the blank were mostly more negative than the measured ones.", "threshold_shift_of_all_cells_V": {"mean": -1.32, "standard_error": 0.08, "cells": 127, "mean_from_the_stack_with_no_layer": -1.052}, "r2SCAN": {"vacuum_step_hafnia_less_silica_eV": -0.765, "slab_gap_eV": 3.422, "highest_filled_state_shares": {"O": 0.74, "Si": 0.02, "Hf": 0.03, "Pb": 0.21, "Cs": 0.0}, "lowest_empty_state_shares": {"O": 0.36, "Si": 0.02, "Hf": 0.01, "Pb": 0.61, "Cs": 0.0}, "threshold_shift_V": -0.828, "largest_force_left_eV_per_angstrom": 0.227, "dopants": {"Cs": {"effective_coordination_number": 5.45, "oxygen_bond_angstrom": 3.187, "share_of_its_oxygens_on_Si": 0.5, "share_of_its_oxygens_on_Hf": 0.5}, "Pb": {"effective_coordination_number": 2.89, "oxygen_bond_angstrom": 2.307, "share_of_its_oxygens_on_Si": 0.33, "share_of_its_oxygens_on_Hf": 0.67}}, "Si_O_Si_bridges": 45, "oxygens_on_one_Si": 6, "O_O_bonds": 0}, "structure_from_the_learned_potentials": {"cell_angstrom": [10.5, 10.5, 30.0], "elements": "O O O Si O Si O Si O O O Si Si O Si O Si O O Si O O O Si Si O O O Si Si O Si O Si O Si O Si O Si O O Si O Si O O O O Si O O O O O O O O O O Si O Si O Si O O O O O Si O O O O O Hf O Hf Hf Hf Hf O O O O Hf O O Hf O O Hf O O Hf O O Hf O O O Hf O O O O Hf O Hf Hf O O O Hf O Hf O Hf O Hf O O Hf O O O O O O O O O O Hf Hf O Hf O Hf O O Hf O Pb Pb Cs O O O Pb Pb O O Pb Pb O Cs O", "tags": "000101100101110000010110110111000110101010011011010010101100001101010001111121112211212122222212221121112121221222111212111222212112112122122112111111111111111", "positions_angstrom": [[5.747, 2.725, 7.694], [1.735, 3.892, 5.726], [0.318, 4.396, 7.872], [6.089, 3.301, 9.169], [6.294, 5.914, 7.554], [3.315, 3.776, 10.409], [3.445, 4.529, 11.84], [0.259, 4.372, 6.245], [9.318, 0.576, 5.464], [4.057, 4.659, 14.416], [5.131, 6.697, 5.458], [8.66, 8.268, 12.587], [0.622, 5.072, 9.319], [2.004, 4.354, 9.718], [8.843, 1.992, 6.124], [10.344, 5.91, 5.841], [7.461, 5.685, 8.656], [9.013, 8.357, 6.104], [1.593, 8.544, 7.828], [6.314, 7.637, 10.884], [6.5, 4.325, 5.503], [5.574, 8.777, 9.908], [8.038, 8.321, 14.065], [5.953, 2.95, 6.105], [1.519, 8.135, 9.372], [5.421, 7.114, 12.067], [3.918, 0.04, 8.691], [9.91, 4.881, 10.382], [9.263, 5.162, 11.872], [4.222, 8.922, 9.046], [9.634, 3.344, 5.634], [9.035, 6.769, 6.306], [1.346, 0.962, 8.496], [2.706, 1.292, 12.03], [5.549, 3.222, 12.777], [6.416, 5.857, 5.925], [0.702, 9.108, 10.35], [2.049, 9.017, 6.345], [6.509, 2.453, 10.5], [10.226, 0.905, 8.527], [7.052, 6.524, 9.951], [4.352, 7.884, 7.797], [3.193, 3.701, 6.454], [0.928, 6.657, 9.378], [3.995, 3.718, 13.143], [0.735, 9.336, 5.488], [3.029, 8.269, 9.949], [1.084, 0.854, 12.003], [9.304, 1.963, 7.693], [6.976, 3.116, 11.96], [8.743, 6.346, 7.878], [9.842, 10.011, 7.8], [3.087, 2.181, 10.69], [4.4, 3.028, 5.54], [7.54, 8.586, 11.448], [3.531, 5.275, 6.935], [4.699, 4.049, 9.594], [3.553, 10.468, 12.154], [7.236, 1.981, 5.789], [2.794, 10.474, 6.453], [9.833, 9.723, 6.2], [7.792, 6.409, 5.35], [0.062, 10.318, 11.203], [7.711, 4.57, 11.832], [3.943, 6.858, 6.561], [9.803, 0.777, 10.108], [7.516, 4.09, 8.973], [9.277, 6.775, 12.228], [2.828, 7.73, 5.747], [3.059, 2.506, 7.576], [2.815, 0.906, 7.805], [7.937, 2.077, 12.704], [2.256, 2.713, 21.023], [1.614, 0.219, 19.579], [9.223, 0.836, 19.653], [1.049, 6.916, 18.72], [0.498, 5.544, 24.219], [4.599, 6.481, 18.256], [9.092, 4.138, 19.205], [0.538, 1.694, 20.347], [2.249, 8.208, 23.114], [7.497, 5.545, 24.219], [2.574, 5.393, 20.433], [0.458, 3.227, 19.013], [7.498, 6.797, 22.636], [5.636, 2.668, 21.032], [9.247, 8.208, 23.117], [2.436, 8.699, 16.804], [7.496, 4.073, 22.831], [5.744, 2.957, 23.121], [0.496, 9.323, 22.832], [9.246, 4.397, 24.646], [7.499, 0.292, 24.225], [7.495, 1.546, 22.644], [3.022, 2.372, 13.263], [0.497, 0.291, 24.226], [5.752, 9.645, 24.647], [2.247, 4.395, 24.649], [5.837, 4.822, 18.343], [9.503, 5.559, 20.526], [7.5, 9.326, 22.828], [7.627, 8.176, 18.748], [7.72, 7.112, 20.45], [5.409, 9.769, 16.945], [5.742, 1.589, 24.598], [10.088, 4.346, 12.977], [2.246, 6.837, 24.587], [0.811, 6.438, 20.643], [5.747, 6.84, 24.589], [3.996, 5.544, 24.217], [4.314, 8.208, 17.125], [3.994, 4.071, 22.829], [9.245, 9.643, 24.65], [9.249, 1.587, 24.598], [1.497, 8.938, 18.547], [9.73, 4.909, 17.416], [6.695, 9.358, 15.354], [2.245, 1.585, 24.6], [8.366, 9.966, 18.37], [5.745, 4.399, 24.643], [3.928, 3.75, 20.494], [5.787, 7.969, 20.973], [4.283, 3.504, 18.588], [2.245, 2.954, 23.124], [0.497, 6.796, 22.634], [3.998, 6.797, 22.634], [2.25, 9.642, 24.645], [6.549, 5.06, 16.54], [9.25, 6.838, 24.591], [9.339, 8.065, 21.018], [7.59, 5.678, 18.979], [0.497, 1.544, 22.642], [2.191, 7.966, 20.989], [6.67, 0.235, 19.578], [9.245, 2.956, 23.123], [4.066, 7.014, 20.323], [3.994, 1.545, 22.642], [5.75, 8.208, 23.115], [5.386, 7.669, 15.433], [3.999, 0.292, 24.225], [4.002, 9.324, 22.831], [9.215, 2.885, 21.004], [7.447, 1.789, 20.465], [0.497, 4.071, 22.832], [5.82, 0.157, 11.976], [9.822, 2.356, 13.755], [2.692, 7.624, 13.039], [5.257, 5.316, 20.417], [7.994, 10.351, 16.493], [3.736, 8.701, 19.107], [8.329, 6.569, 16.885], [1.444, 4.841, 17.601], [5.93, 0.075, 14.142], [9.72, 9.539, 12.362], [6.057, 5.885, 14.225], [4.395, 0.056, 20.264], [10.179, 9.256, 17.999], [5.145, 2.074, 16.068], [7.342, 3.135, 18.94]]}, "structure_after_r2SCAN": {"cell_angstrom": [10.5, 10.5, 30.0], "elements": "O O O Si O Si O Si O O O Si Si O Si O Si O O Si O O O Si Si O O O Si Si O Si O Si O Si O Si O Si O O Si O Si O O O O Si O O O O O O O O O O Si O Si O Si O O O O O Si O O O O O Hf O Hf Hf Hf Hf O O O O Hf O O Hf O O Hf O O Hf O O Hf O O O Hf O O O O Hf O Hf Hf O O O Hf O Hf O Hf O Hf O O Hf O O O O O O O O O O Hf Hf O Hf O Hf O O Hf O Pb Pb Cs O O O Pb Pb O O Pb Pb O Cs O", "tags": "000101100101110000010110110111000110101010011011010010101100001101010001111121112211212122222212221121112121221222111212111222212112112122122112111111111111111", "positions_angstrom": [[5.747, 2.725, 7.694], [1.735, 3.892, 5.726], [0.318, 4.396, 7.872], [6.135, 3.245, 9.176], [6.294, 5.914, 7.554], [3.389, 3.741, 10.458], [3.514, 4.479, 11.9], [0.259, 4.372, 6.245], [9.318, 0.576, 5.464], [4.316, 4.572, 14.44], [5.131, 6.697, 5.458], [8.815, 8.215, 12.456], [0.718, 5.032, 9.317], [2.119, 4.334, 9.695], [8.843, 1.992, 6.124], [10.344, 5.91, 5.841], [7.461, 5.685, 8.656], [9.013, 8.357, 6.104], [1.593, 8.544, 7.828], [6.417, 7.713, 10.831], [6.5, 4.325, 5.503], [5.657, 8.814, 9.838], [8.232, 8.224, 13.933], [5.953, 2.95, 6.105], [1.578, 8.115, 9.371], [5.564, 7.302, 12.086], [3.918, 0.04, 8.691], [10.053, 4.754, 10.404], [9.354, 5.074, 11.849], [4.266, 8.935, 9.042], [9.634, 3.344, 5.634], [9.035, 6.769, 6.306], [1.346, 0.962, 8.496], [2.794, 1.263, 12.077], [5.638, 3.097, 12.672], [6.416, 5.857, 5.925], [0.764, 9.127, 10.301], [2.049, 9.017, 6.345], [6.616, 2.321, 10.429], [10.226, 0.905, 8.527], [7.05, 6.497, 9.957], [4.352, 7.884, 7.797], [3.193, 3.701, 6.454], [0.992, 6.627, 9.391], [4.141, 3.645, 13.168], [0.735, 9.336, 5.488], [3.088, 8.26, 9.951], [1.181, 0.843, 11.994], [9.304, 1.963, 7.693], [7.081, 2.989, 11.879], [8.743, 6.346, 7.878], [9.842, 10.011, 7.8], [3.162, 2.147, 10.734], [4.4, 3.028, 5.54], [7.737, 8.586, 11.294], [3.531, 5.275, 6.935], [4.78, 4.004, 9.659], [3.642, 10.447, 12.274], [7.236, 1.981, 5.789], [2.794, 10.474, 6.453], [9.833, 9.723, 6.2], [7.792, 6.409, 5.35], [0.157, 10.328, 11.184], [7.818, 4.446, 11.746], [3.943, 6.858, 6.561], [9.851, 0.786, 10.118], [7.516, 4.09, 8.973], [9.386, 6.701, 12.104], [2.828, 7.73, 5.747], [3.059, 2.506, 7.576], [2.815, 0.906, 7.805], [8.036, 1.973, 12.661], [3.12, 2.011, 20.747], [2.418, -0.419, 19.284], [10.104, 0.198, 19.37], [1.806, 6.13, 18.497], [1.359, 4.822, 23.948], [5.4, 5.789, 18.032], [9.915, 3.474, 18.859], [1.39, 1.07, 20.084], [3.11, 7.487, 22.843], [8.358, 4.823, 23.948], [3.46, 4.644, 20.207], [1.32, 2.611, 18.725], [8.359, 6.075, 22.364], [6.511, 1.955, 20.759], [10.108, 7.486, 22.846], [3.161, 8.082, 16.746], [8.356, 3.351, 22.56], [6.605, 2.235, 22.85], [1.357, 8.601, 22.56], [10.107, 3.675, 24.375], [8.36, -0.43, 23.954], [8.356, 0.824, 22.372], [3.12, 2.335, 13.319], [1.358, -0.43, 23.954], [6.613, 8.923, 24.375], [3.108, 3.673, 24.378], [6.664, 4.118, 18.002], [10.292, 4.862, 20.232], [8.361, 8.604, 22.557], [8.427, 7.48, 18.452], [8.574, 6.391, 20.157], [5.931, 9.339, 17.089], [6.603, 0.867, 24.326], [10.097, 4.317, 13.052], [3.106, 6.115, 24.316], [1.674, 5.586, 20.418], [6.608, 6.118, 24.318], [4.857, 4.823, 23.946], [5.027, 7.6, 17.097], [4.855, 3.35, 22.558], [10.106, 8.922, 24.378], [10.11, 0.865, 24.326], [2.238, 8.202, 18.518], [10.512, 4.217, 17.042], [7.106, 9.196, 15.397], [3.105, 0.863, 24.329], [9.212, 9.289, 18.186], [6.605, 3.677, 24.372], [4.81, 3.006, 20.196], [6.653, 7.22, 20.71], [5.139, 2.771, 18.284], [3.106, 2.232, 22.853], [1.358, 6.074, 22.363], [4.858, 6.075, 22.362], [3.11, 8.921, 24.373], [7.282, 4.555, 16.176], [10.11, 6.116, 24.32], [10.161, 7.384, 20.724], [8.419, 4.997, 18.611], [1.358, 0.823, 22.371], [2.923, 7.209, 20.7], [7.615, -0.518, 19.492], [10.106, 2.235, 22.852], [4.925, 6.261, 20.127], [4.855, 0.824, 22.371], [6.611, 7.487, 22.844], [6.032, 7.376, 15.375], [4.86, -0.43, 23.953], [4.863, 8.603, 22.559], [10.08, 2.228, 20.725], [8.338, 1.138, 20.219], [1.358, 3.35, 22.561], [5.921, 0.036, 12.218], [9.783, 2.353, 13.908], [2.954, 7.524, 13.199], [6.136, 4.565, 20.107], [8.668, 9.88, 16.411], [4.513, 7.974, 19.042], [9.137, 5.986, 16.563], [2.236, 4.249, 17.25], [6.137, -0.021, 14.379], [9.858, 9.501, 12.332], [6.449, 5.6, 14.138], [5.352, -0.561, 19.867], [11.0, 8.561, 17.776], [3.893, 0.848, 16.15], [8.184, 2.457, 18.651]]}, "run_times": ["melt and quench of 2 cells with the learned potential PET-MAD, 64 runs (159 atoms): 3,173 to 6,071 s each on 4 vCPUs (AMD EPYC).", "r²SCAN relaxation, 127 runs (159 atoms): 117 to 1,198 s each on 16 vCPUs (AMD EPYC, Intel Xeon).", "HSE06 single point, 4 runs (159 atoms): 474 to 796 s each on 16 vCPUs (AMD EPYC, Intel Xeon)."]}